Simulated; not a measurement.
{"formula": "Cu2SiSeS2", "space_group": "Imm2", "property": "point defect", "of": {"defect": "V on Cu's site"}, "method": {"name": "DD-RSH-CAM supercell at one k-point, with the atoms held where r²SCAN left them after a search in PBEsol, and corrected for its size", "program": "VASP 6.6.1, with our DFT code for the band gap and the permittivities, and pydefect 0.10.1 for the correction", "known_error": "Only four levels of V to Ni in semiconductors were checked, which were 0.5 eV from measured ones on average and up to 1.2."}, "notes": ["Charges from +4 to 0 were calculated, in a supercell of 54 atoms whose images lie 11.1 Å apart. There, at one mean-value k-point, away from Γ, VASP relaxed 25 defect structures with PBEsol, and then, with r²SCAN, the best at each charge that the defect held. A relaxation stops, often at its first step in the second functional, once it is predicted to gain under 4 meV more in the first or 8 meV in the second, and that gain is counted. One that runs out of steps may have up to 50 meV left. The size correction (after Kumagai and Oba) uses a static permittivity of 9.8 to 12.5 by axis.", "Where V has a partly filled d or f shell, its levels are less sure, since its structures and spins are r²SCAN's, and a hybrid too can misplace such a shell.", "Only the nearest neighbours are listed, so longer bonds may be left out.", "The remaining notes are on the crystal's structure and ground state.", "r²SCAN puts Cu's and Ag's filled d levels too high, so such a compound's gap is typically 0.6 to 1.1 eV too narrow, and can close."], "caution": "Some of these results are doubtful; see the notes after them.", "structure": {"cell": {"a": 3.745, "b": 11.056, "c": 5.371}, "sites": [["Cu", "4d", 0, 0.3252, 0], ["Si", "2a", 0, 0, 0.0602], ["Se", "2b", 0, 0.5, 0.2856], ["S", "4d", 0, 0.1631, 0.2632]], "relaxed_in": "r²SCAN", "starting_structure": "a calculated one, made by putting other elements into a structure from the Materials Project or the Crystallography Open Database and relaxing it with the learned potential PET-OMat"}, "values": {"host_band_gap_eV": 1.66, "stable_charges": [1, 0], "further_charges_may_be_stable": true, "transition_levels": [{"charges": "+1/0", "above_valence_band_eV": null, "below_conduction_band_eV": null}]}, "ground_state": {"method": "r²SCAN", "program": "our DFT code", "energy_above_hull_meV_per_atom": 5, "magnetic_order": "none"}, "notes_on_the_results": {"notes": ["VASP then ran DD-RSH-CAM on three of the defect's structures and on the perfect cell, with the atoms held. Those are the states that were stable in r²SCAN or might become so, and the hybrid hasn't tested any other charge. The valence-band top is the perfect cell's highest level, moved by r²SCAN's step from its k-point to the true top, and the gap of 1.7 eV is DD-RSH-CAM's by our DFT code. DD-RSH-CAM's share of exact exchange falls from 100% at short range to 12% at long range, which is the inverse of the crystal's electronic permittivity, and is half way between at 0.4 Å. In our tests DD-RSH-CAM gives Cu₂O its measured gap, but makes those of CuCl, CuBr and CuI 0.5 to 0.8 eV too wide.", "As the Fermi level rises through the gap, the defect's charge goes from +1 to 0. (+1/0) isn't settled: at a charge of 0, a further electron may well be held like the one before it, but this method can't show by how much. It isn't known whether the defect can turn negative.", "Counting from the valence-band top, the study from r²SCAN's energies, in HSE06's gap of 1.3 eV, has (+2/+1) at 0.15 eV; (+1/0) not settled. That puts (+2/+1) 1.11 eV below HSE06's conduction-band bottom.", "At a charge of +1, with three unpaired electrons and 95% of the atoms' spin on one V, it has 3 S at 2.39 Å and 1 Se at 2.58 Å, where Cu had 3 S at 2.27 Å and 1 Se at 2.47 Å.", "In DD-RSH-CAM some of the charge is in a band at a charge of 0, so that state is left out.", "These further numbers aren't settled. A state at a charge of 0 isn't counted, since some of the charge is in a band. If it is counted, then by DD-RSH-CAM's own states, at +2, +1 and 0, (+1/0) lies 0.22 eV inside the conduction band. The energy of so spread an electron depends on the cell. At its one k-point, the perfect crystal's lowest empty level lies 0.68 eV above the conduction-band bottom, and the electron gains up to 0.21 eV by exchange with itself.", "Another form of this crystal is 5 meV per atom lower, so this one may be unstable to a distortion that this supercell can't hold."]}, "run_times": {"this_property": ["Our DFT code, r²SCAN DFPT permittivity and Born charges with their ground state (6 atoms, 320 k-points, further k-points of its own for the field's response): 35 s on 16 vCPUs (AMD EPYC).", "Our DFT code, RPA@r²SCAN dielectric matrix at one q-point with its ground state (6 atoms, 9 k-points, 998 empty bands, 150 eV screening cutoff): 15 s on 16 vCPUs (AMD EPYC).", "Our DFT code, DD-RSH-CAM single point (6 atoms, 135 k-points): 48 s on 16 vCPUs (AMD EPYC).", "Our DFT code, DD-RSH-CAM's screened stand-in single point with band energies (6 atoms, 135 k-points, bands at 1 k-point): 62 s on 16 vCPUs (AMD EPYC).", "Our DFT code, r²SCAN single point (6 atoms, 72 k-points): 6 s on 4 vCPUs (Intel Xeon 6975P-C).", "Our DFT code, HSE06 single point with band energies (6 atoms, 135 k-points, bands at 1 k-point): 36 s on 16 vCPUs (AMD EPYC).", "Our DFT code, r²SCAN single point with band energies (6 atoms, 243 k-points, bands at 4 k-points): 10 s on 4 vCPUs (AMD EPYC).", "Our DFT code, r²SCAN DFPT Γ-point phonons, permittivity and Born charges with their ground state (6 atoms, 320 k-points, further k-points of its own for the field's response): 2.4 min on 4 vCPUs (Intel Xeon 6975P-C).", "pydefect, finite-size charge corrections, 23 runs: 2 to 4 s each on 4 vCPUs, summing to 58 s.", "Its runs, timed or not, include those on the perfect crystal, and the semilocal search for the defect's structures."]}}